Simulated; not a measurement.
{"conductor": "Pt2Si (space group I4/mmm)", "space_group": "I4/mmm (139)", "shape": "a free-standing wire along [100]", "atoms_in_the_bare_cut's_repeat": "Pt5Si3", "nominal_diameter_nm_at_r²SCAN's_lattice": 0.63, "series": ["The wires of Pt2Si (space group I4/mmm) along [100]"], "about": "The ballistic conductance counts the channels that are open along the current, with the atoms at rest. It's the most that this perfect periodic structure could pass, with ideal contacts, and isn't a resistivity: a real line conducts far less once it's longer than a mean free path, and roughness can scatter its surface's states most.", "method": "Plane-wave PAW DFT in VASP, in r²SCAN, PBEsol, RPBE and PBEsol+SOC, at 450 eV, with the datasets Si and Pt, about 11 Å of vacuum and no dipole correction. The structure is r²SCAN's, and in PBEsol and RPBE it's scaled evenly to that method's own bulk volume, without being relaxed again. PBEsol+SOC adds spin–orbit coupling to PBEsol's converged potential, without further self-consistency. The self-consistent run, which gives the work function, has a Gaussian smearing of 0.06 eV, and k-points that span 60 Å or more. In its fixed potential we took the bands and their slopes at 80 k-points in r²SCAN, on a mesh that is 9 times as fine near the Fermi level. Our own script then continued each level linearly across its cell of that mesh, found the chemical potential at 300 K, and averaged the number of open channels over the electrons' energies. The bulk's values are calculated likewise, along the same direction. The nominal diameter and cross-section are those of a cylinder that holds the conductor's atoms at the bulk's mean volume for an atom. The excess energy is at 0 K, over as much of the bulk crystal as its atoms make, with the rest as diamond Si. That is a lower bound, as the conductor may form a richer compound before it can stand beside that element. 1 fΩ m² is 10⁻¹⁵ Ω m², and one quantum is 77.5 µS.", "structure_found_by": "Of the round cuts of about this diameter through the crystal, we took the one that breaks the fewest bonds for its girth and keeps near the formula, by a count of bonds and not by DFT. It keeps r²SCAN's bulk lattice along its axis, in the shortest repeat. PBEsol relaxed all its atoms, both as cut and from a shaken start with no symmetry. The shaken one ended no lower, to within 5 meV, so r²SCAN then relaxed the other. Longer repeats and other packings weren't searched, so it needn't be the lowest form, and a real wire might reconstruct or break up. r²SCAN's relaxation has 0.1 eV of smearing, and k-points that span 80 Å or more. With those it also tried a start with parallel moments and one with mixed signs. No moment of 0.1 μB stayed that lowers the cell by 3 meV, so the final runs start with no spin. r²SCAN was also searched again with its final run's settings, from parallel and mixed moments, and the lowest settled state is taken if it's over 3 meV lower, in that method alone and with no further relaxation.", "tests": "Our sums gave free electrons' exact conductance within 1% in one, two and three dimensions, but they can miscount at a node or a small gap, usually upwards, unless the mesh there is very fine. Several metals' bulk conductances are within about 1% of those that a second code, our DFT code, gave by another method, and CoSi's and CuAl2's within 3%. A finer mesh moved most tested bulks' by at most about 1%. In six wires, of Cu, Ru, Mo, NiAl, CoSi and NbAs, a cutoff of 600 eV, 5 Å more vacuum or denser k-points in the self-consistent run moved r²SCAN's conductance by at most 1.3%, its excess energy by 0.2% and its work function by 0.09 eV (2%). Two other settings matter more. ", "lab_check": "The conductance hasn't been checked against measurements. The work functions missed our check, on 24 clean faces of ten elements, in films of 1.5 nm or more, against Derry, Kern and Worth's recommended values (as arXiv:1902.07811 quotes them). On average r²SCAN's were 0.28 eV (5.9%) off, PBEsol's 0.20 eV (4.2%) and RPBE's 0.41 eV (8.7%), mostly too low, where our mark was 5%. Their changes between faces were 38 to 43% off, against a mark of 35%, though about 89% had the right sign.", "doubts": ["Some of these results are doubtful; see the notes after them."], "results": {"r²SCAN": {"ballistic_conductance_along": {"[100]": {"in_quanta_of_2e2_over_h": 1.18, "per_area_of_the_cross_section_per_fOhm_m2": 0.291, "the_bulk's_per_fOhm_m2": 0.497, "over_the_bulk's": 0.586, "quanta_with_the_chemical_potential_shifted_by_eV": {"-0.2": 3.68, "-0.1": 2.91, "+0.1": 1.92, "+0.2": 2.0}, "conductivity_over_the_bulk's_if_all_states_had_one_lifetime": 0.372}}, "gap_eV": 0.05, "density_of_states_at_the_chemical_potential_per_eV_and_atom_of_the_conductor": 0.173, "the_bulk's_density_of_states": 0.236, "work_function_eV": 5.15, "excess_energy_eV_per_atom": 1.031, "excess_energy_per_nominal_surface_J_m2": 1.69}, "PBEsol": {"lengths_scaled_by": 0.9962, "ballistic_conductance_along": {"[100]": {"in_quanta_of_2e2_over_h": 1.28, "per_area_of_the_cross_section_per_fOhm_m2": 0.318, "the_bulk's_per_fOhm_m2": 0.5, "over_the_bulk's": 0.636, "quanta_with_the_chemical_potential_shifted_by_eV": {"-0.2": 3.56, "-0.1": 3.15, "+0.1": 1.93, "+0.2": 2.0}, "conductivity_over_the_bulk's_if_all_states_had_one_lifetime": 0.408}}, "gap_eV": 0.04, "density_of_states_at_the_chemical_potential_per_eV_and_atom_of_the_conductor": 0.204, "the_bulk's_density_of_states": 0.248, "work_function_eV": 5.14, "excess_energy_eV_per_atom": 1.098, "excess_energy_per_nominal_surface_J_m2": 1.81}, "RPBE": {"lengths_scaled_by": 1.0118, "ballistic_conductance_along": {"[100]": {"in_quanta_of_2e2_over_h": 1.26, "per_area_of_the_cross_section_per_fOhm_m2": 0.304, "the_bulk's_per_fOhm_m2": 0.489, "over_the_bulk's": 0.621, "quanta_with_the_chemical_potential_shifted_by_eV": {"-0.2": 3.27, "-0.1": 3.44, "+0.1": 1.94, "+0.2": 2.0}, "conductivity_over_the_bulk's_if_all_states_had_one_lifetime": 0.347}}, "gap_eV": 0.06, "density_of_states_at_the_chemical_potential_per_eV_and_atom_of_the_conductor": 0.255, "the_bulk's_density_of_states": 0.258, "work_function_eV": 4.98, "excess_energy_eV_per_atom": 0.803, "excess_energy_per_nominal_surface_J_m2": 1.28}, "PBEsol+SOC": {"lengths_scaled_by": 0.9962, "ballistic_conductance_along": {"[100]": {"in_quanta_of_2e2_over_h": 1.03, "per_area_of_the_cross_section_per_fOhm_m2": 0.257, "the_bulk's_per_fOhm_m2": 0.48, "over_the_bulk's": 0.535, "quanta_with_the_chemical_potential_shifted_by_eV": {"-0.2": 2.41, "-0.1": 2.01, "+0.1": 1.76, "+0.2": 2.02}, "conductivity_over_the_bulk's_if_all_states_had_one_lifetime": 0.199}}, "density_of_states_at_the_chemical_potential_per_eV_and_atom_of_the_conductor": 0.275, "the_bulk's_density_of_states": 0.263}}, "agreement_on_the_conductance_per_area": {"[100]": {"range_across_methods_as_percent_of_their_mean": 21, "it_is": "below the bulk's in every method"}}, "inside_the_wire": {"about": "In r²SCAN. The shares of the conductance along [100] weigh each state by its projections on the atoms' spheres, which favour d orbitals.", "a_bond_joins_atoms_of_the_ideal_cut_within_A": 2.97, "percent_of_the_bulk's_bonds_lost": 38, "mean_change_in_a_bond's_length_percent": -2.4, "widest_distance_across_between_nuclei_A": 4.9, "percent_of_atoms_that_lost_a_bond": 88, "percent_of_the_conductance_on_those": 87}, "structure_in_r²SCAN": {"repeat_A": [[3.9467, 0.0, 0.0]], "currents'_directions": {"[100]": [1.0, 0.0, 0.0]}, "atoms_A": [["Pt", 0.0, 4.23, 8.332], ["Pt", 1.974, 2.364, 8.105], ["Si", 0.0, 2.418, 6.637], ["Si", 1.974, 4.291, 9.509], ["Pt", 1.973, 5.991, 7.619], ["Pt", 0.0, 4.563, 4.625], ["Pt", 1.973, 3.077, 5.536], ["Si", 0.0, 5.865, 6.447]]}, "notes_on_the_results": {"doubts": ["An atom moved by 0.9 Å from the ideal cut, so this has partly rebuilt itself, and may no longer have the named faces or the crystal's packing.", "In r²SCAN, PBEsol and RPBE it has a gap, so only thermal carriers conduct, and their number is very unsure, as these functionals usually underestimate gaps. The work function is then counted from within that gap.", "In PBEsol+SOC the conductance changes by over half within 0.1 eV of the chemical potential, so a small error in the levels would move it much."]}, "run_times": ["r²SCAN relaxation of a bulk crystal, in VASP, 4 runs (2 to 3 atoms): 14 to 104 s each on 16 vCPUs (AMD EPYC, Intel Xeon).", "r²SCAN bands of a bulk crystal, in VASP (3 atoms): 668 s on 32 vCPUs (AMD EPYC).", "PBEsol relaxation of a bulk crystal, in VASP, 4 runs (2 to 3 atoms): 5 to 35 s each on 16 vCPUs (AMD EPYC, Intel Xeon).", "PBEsol bands of a bulk crystal, in VASP (3 atoms): 210 s on 32 vCPUs (AMD EPYC).", "RPBE relaxation of a bulk crystal, in VASP, 4 runs (2 to 3 atoms): 10 to 112 s each on 16 vCPUs (AMD EPYC, Intel Xeon).", "RPBE bands of a bulk crystal, in VASP (3 atoms): 232 s on 32 vCPUs (Intel Xeon).", "PBEsol bands with spin–orbit coupling of a bulk crystal, in VASP (3 atoms): 2,504 s on 32 vCPUs (AMD EPYC).", "PBEsol relaxation of a wire, in VASP, 2 runs (8 atoms): 24 to 363 s each on 16 vCPUs (AMD EPYC, Intel Xeon).", "PBEsol relaxation of a wire, in VASP, which ended unfinished (8 atoms): 265 s on 16 vCPUs (AMD EPYC).", "r²SCAN relaxation of a wire, in VASP (8 atoms): 320 s on 16 vCPUs (Intel Xeon).", "r²SCAN single point of a wire, in VASP, 4 runs (8 atoms): 215 to 450 s each on 16 vCPUs (AMD EPYC).", "r²SCAN bands of a wire, in VASP (8 atoms): 495 s on 16 vCPUs (AMD EPYC).", "r²SCAN single point of a bulk crystal, in VASP, 2 runs (2 to 3 atoms): 27 to 187 s each on 16 vCPUs (AMD EPYC).", "PBEsol bands of a wire, in VASP (8 atoms): 223 s on 16 vCPUs (AMD EPYC).", "PBEsol single point of a bulk crystal, in VASP, 2 runs (2 to 3 atoms): 9 to 32 s each on 16 vCPUs (AMD EPYC, Intel Xeon).", "RPBE bands of a wire, in VASP (8 atoms): 349 s on 16 vCPUs (Intel Xeon).", "RPBE single point of a bulk crystal, in VASP, 2 runs (2 to 3 atoms): 9 to 66 s each on 16 vCPUs (AMD EPYC).", "PBEsol bands with spin–orbit coupling of a wire, in VASP (8 atoms): 646 s on 16 vCPUs (AMD EPYC)."]}